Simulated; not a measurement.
{"formula": "Na2MnFeF7", "space_group": "Imma", "property": "relaxed structure and formation energy", "method": {"name": "r²SCAN+U (U = 1.7 eV on Mn and 2.5 eV on Fe)", "program": "dft", "known_error": "On oxides and halides with a U in our tests, it missed measured formation enthalpies by 0.03 eV per atom and volumes by 1% on average. Its competing phases and elements may have used any of our builds. Put on one zero, their energies agreed within 0.13 meV per atom in nine of ten, but about one magnetic run in fifty ended in another state."}, "notes": ["A learned potential took the relaxation's first steps, and DFT finished it. No distortion of lower symmetry was looked for, except any that an order of spins or orbitals brings, so the crystal may be unstable against one.", "The hull is built from a list of measured and predicted phases of these elements, in the same method. Most of those were relaxed by a learned potential and then loosely by DFT, which in a few left the potential's cell as it was.", "The energies of the metals with a U, and of O₂, F₂ and Cl₂, each have a shift that is fitted to measured formation enthalpies.", "In our tests on fluorides of Cr and Co, the method favoured the metal's higher valence by about 0.2 eV per metal atom, which bears on the energy above the hull.", "A label such as Na1 counts that element's sites, in the structure's order.", "The formation energy is relative to bcc Na, Mn's fitted energy, Fe's fitted energy and F₂'s fitted energy.", "In our tests on five chlorides and bromides, the gap in r²SCAN with a U was up to 1.5 eV too narrow. We have tested no fluoride, whose gap may be several eV too narrow.", "r²SCAN+U can choose the wrong magnetic order, or give one to a crystal that really has none."], "values": {"formation_energy_eV_per_atom": -2.867, "energy_above_hull_meV_per_atom": 24, "band_gap_eV": 1.06, "gap_is_direct": true, "least_direct_gap_eV": 1.06, "density_g_per_cm3": 3.29, "volume_Å3_per_atom": 13.31, "magnetic_order": "ferrimagnetic", "kind_of_order_is_decided_in_this_method": true, "net_moment_μB_per_formula_unit": 0.0, "dimensions_of_bonding": 3, "is_polar": false, "nearest_neighbours_Å": {"Fe–F": 1.93, "Mn–F": 2.05, "Na–F": 2.22}, "neighbours": {"Na1": "8 F (2 at 2.22, 4 at 2.59 and 2 at 2.81 Å, the nearest two 180° apart) [NaF₈ hexagonal bipyramid]", "Na2": "8 F (4 at 2.52 and 4 at 2.76 Å)", "Mn": "6 F (2 at 2.05 and 4 at 2.07 Å) [MnF₆ octahedron, angles 82 to 98°]", "Fe": "6 F (4 at 1.93 and 2 at 1.98 Å) [FeF₆ octahedron, angles 84 to 96°]", "F1": "2 Mn at 2.05 Å (127° apart) and 2 Na at 2.81 Å", "F2": "1 Fe at 1.98 Å and 3 Na (1 at 2.22 and 2 at 2.52 Å)", "F3": "1 Fe at 1.93 Å, 1 Mn at 2.07 Å (Fe–F–Mn 137°) and 2 Na at 2.59 and 2.76 Å"}, "shortest_distances_of_other_pairs_Å": {"Na–Na": 3.67, "Na–Fe": 3.67, "Mn–Mn": 3.67, "Na–Mn": 3.73, "Mn–Fe": 3.73}, "lowest_mixture_of_other_formulas": [{"formula": "Na3FeF6", "space_group": "P2_1/c", "share_of_atoms": 0.455, "formation_energy_eV_per_atom": -2.903}, {"formula": "NaMnFeF6", "space_group": "P4_2nm", "share_of_atoms": 0.409, "formation_energy_eV_per_atom": -2.857, "structure_is_from": "our own calculations"}, {"formula": "MnF2", "space_group": "P4_2/mnm", "share_of_atoms": 0.136, "formation_energy_eV_per_atom": -2.953, "structure_is_from": "the Materials Project"}], "energy_above_that_mixture_meV_per_atom": 24}, "structure": {"cell": {"a": 7.35, "b": 10.548, "c": 7.552}, "sites": [["Na", "4a", 0, 0, 0], ["Na", "4c", 0.25, 0.25, 0.25], ["Mn", "4d", 0.25, 0.25, 0.75], ["Fe", "4b", 0, 0, 0.5], ["F", "4e", 0, 0.25, 0.8713], ["F", "8h", 0, 0.0866, 0.268], ["F", "16j", 0.1952, 0.115, 0.5584]], "relaxed_in": "r²SCAN+U (U = 1.7 eV on Mn and 2.5 eV on Fe)", "before_relaxation": {"source": "a calculated one from the Materials Project", "space_group": "Imma", "cell": {"a": 7.482, "b": 10.784, "c": 7.713}, "sites": [["Na", "4a", 0, 0, 0], ["Na", "4c", 0.25, 0.25, 0.25], ["Mn", "4d", 0.25, 0.25, 0.75], ["Fe", "4b", 0, 0, 0.5], ["F", "4e", 0, 0.25, 0.8706], ["F", "8h", 0, 0.0871, 0.2717], ["F", "16j", 0.1926, 0.1122, 0.5615]]}}, "notes_on_the_results": {"notes": ["Through its 8 F, Na1 shares edges with 4 Na, 4 Mn and 2 Fe, and corners with 2 Na and 2 Fe. Through its 8 F, Na2 shares edges with 6 Na, 2 Mn and 4 Fe. Through its 6 F, Mn shares edges with 6 Na, and corners with 2 Mn (Mn–F–Mn 127°) and 4 Fe. Through its 6 F, Fe shares edges with 6 Na, and corners with 2 Na and 4 Mn.", "Another structure of this formula, one from the Materials Project in space group P3_1, lies 11 meV per atom below the crystal. That structure has a formation energy of −2.878 eV per atom and 13.0 Å³ per atom, and is listed with 66 atoms in its primitive cell. On its own mesh of k-points, that structure's gap is 1.6 eV in r²SCAN+U (a full calculation may find another magnetic order, and a gap that differs by about 1 eV).", "Occupations of the d shells' natural orbitals, out of 1 for each spin, with U = 2.5 eV on Fe and 1.7 eV on Mn: Mn, majority 1.00 × 2, 0.99, 0.98, 0.97 and minority 0.08 × 2, 0.03 × 2, 0.02; Fe, majority 0.99 × 5 and minority 0.22, 0.21, 0.09, 0.08, 0.07.", "The band gap is direct, at the zone-boundary point k = (0, 1, 0). Both edges of the gap belong to the spin of the positive moments. Here k is in the reciprocal axes of the conventional cell."]}, "run_times": {"relaxation_and_ground_state": ["The learned potential PET-OMat, first guess at the structure, which DFT may not use (22 atoms): 6 s on 4 vCPUs (AMD EPYC).", "r²SCAN+U single point, 4 runs (22 atoms, spin-polarised): from 17 s (48 k-points, light settings) to 55 s (45 k-points) on 4 vCPUs (Intel Xeon), summing to 2.0 min.", "r²SCAN+U single point, 12 runs (spin-polarised): from 6 s (22 atoms, 5×5×5 k-mesh) to 23 s (44 atoms, 24 k-points, light settings) on 16 vCPUs, summing to 3.2 min.", "r²SCAN+U relaxation, 2 runs (22 atoms, spin-polarised, 6 steps): 6 s (3×3×3 k-mesh) and 27 s (72 k-points) on 16 vCPUs.", "r²SCAN+U single point with band energies, 2 runs (22 atoms, 5×5×5 k-mesh, spin-polarised): 14 s (bands at 19 k-points) and 42 s (bands at 56 k-points) on 16 vCPUs (Intel Xeon).", "Together these used 84 vCPU-minutes."]}}